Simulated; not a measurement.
{"formula": "RbCdRhCl6", "space_group": "P312", "property": "spin–orbit splittings at the band edges", "method": {"name": "r²SCAN with spin–orbit coupling", "program": "dft", "known_error": "In our tests on 11 semiconductors with no atom heavier than tellurium, r²SCAN's split-off energies were typically 5% under the measured ones (in Carrier and Wei, arXiv:cond-mat/0403409), while its gaps are usually too narrow, and its spin splittings have had only one test against measurement (Sakano et al., arXiv:1205.3005)."}, "notes": ["The bands, and so the gap, were made self-consistent with spin–orbit coupling, with no atom moved.", "Coordinates of k are in the reciprocal axes of the conventional cell.", "The remaining notes are on the crystal's structure and ground state.", "In our tests on compounds of Rh, Ir, Pd, Pt or Au with oxygen or a halogen, the gap in r²SCAN+rVV10 was typically 30 to 50% narrower than HSE06's, which may itself be too wide."], "structure": {"cell": {"a": 6.466, "c": 7.169}, "sites": [["Rb", "1a", 0, 0, 0], ["Cd", "1d", "1/3", "2/3", 0.5], ["Rh", "1f", "2/3", "1/3", 0.5], ["Cl", "6l", 0.3787, 0.0325, 0.6916]], "relaxed_in": "r²SCAN+rVV10", "starting_structure": "a calculated one from the Alexandria database"}, "values": {"r²SCAN_gap_without_the_coupling_eV": 2.29, "r²SCAN_gap_with_the_coupling_eV": 2.26, "valence_top_at": "M", "conduction_bottom_at": "near k = (0.67, −0.33, 0.21)", "valence_spin_splitting_meV": 0, "valence_spin_splitting_coefficient_α_eV_Å": "under 0.05", "conduction_spin_splitting_meV": 2}, "ground_state": {"method": "r²SCAN+rVV10", "program": "dft", "energy_above_hull_meV_per_atom": 37, "magnetic_order": "none"}, "notes_on_the_results": {"notes": ["Without the coupling, neither edge is a threefold level that lies clear of the other bands, so no split-off energy is given.", "Spins at the valence edge: the band's two branches lie within 1 meV of each other. Near M they have no splitting that is linear in k, or one with a coefficient under 0.05 eV Å. The fit gives about 0.017, which is too small to be resolved here.", "Spins at the conduction edge: the band's two branches lie 1.7 meV apart. The edge is a valley away from the k-points at which time reversal makes them meet, so it has no linear coefficient."]}, "run_times": {"this_property": ["r²SCAN single point, 2 runs (9 atoms): 14 s (4×4×4 k-mesh) and 26 s (192 k-points) on 4 vCPUs (Intel Xeon).", "r²SCAN single point with band energies, 3 runs (9 atoms, 4×4×4 k-mesh): from 15 s (bands at 12 k-points) to 30 s (bands at 50 k-points) on 4 vCPUs (Intel Xeon), summing to 74 s.", "r²SCAN+SOC single point with band energies (9 atoms, 4×4×4 k-mesh, with a search for the band edges over many further k-points): 21 s on 16 vCPUs (AMD EPYC).", "Together these used 13 vCPU-minutes."]}}